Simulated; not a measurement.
{"formula": "Ca2CoIrO6", "space_group": "P2_1/c", "property": "surface energy and band edges", "of": {"face": "(0 0 1)", "terminations": ["Ca2O2, with 2 O at 1.55 Å beneath it as cut", "2 O, with CoIr at 0.37 Å beneath it as cut"]}, "method": {"name": "r²SCAN+U (U = 2.3 eV on Co) on a slab", "program": "dft"}, "notes": ["The cut breaks 20.1 Ca–O (2.34 to 2.71 Å), 3.3 Co–O (2.05 Å) and 3.3 Ir–O (1.94 Å) bonds per nm², for the two new faces together.", "The slab's two sides differ, so its energy and stress are their means, and any pair of numbers is in the order of the terminations.", "The slab is bare and stoichiometric. A learned potential (PET-OMat) chose its cut and starting positions, from which r²SCAN+U relaxed it, with its middle held.", "The values leave out spin–orbit coupling.", "The remaining notes are on the crystal's structure and ground state.", "With spin–orbit coupling a gap in r²SCAN+U is usually too narrow, so it needn't be nearer the real one than the gap without.", "The magnetic orders were compared without spin–orbit coupling, which is strong on Ir, and can change which is lowest.", "r²SCAN+U can choose the wrong magnetic order, or give one to a crystal that really has none."], "caution": "Some of these results are doubtful; see the notes after them.", "values": {"mean_surface_energy_J_per_m2": null, "ionisation_energy_eV": null, "electron_affinity_eV": null}, "structure": {"cell": {"a": 5.358, "b": 5.574, "c": 9.347, "beta": 124.7}, "sites": [["Ca", "4e", 0.2328, 0.0605, 0.7482], ["Co", "2a", 0, 0, 0], ["Ir", "2d", 0.5, 0, 0.5], ["O", "4e", 0.1616, 0.1919, 0.4542], ["O", "4e", 0.2612, 0.7111, 0.4482], ["O", "4e", 0.3517, 0.0298, 0.2575]], "relaxed_in": "r²SCAN+U (U = 2.3 eV on Co)", "starting_structure": "a calculated one from the Materials Project", "slab": {"atoms": 120, "thickness_A": 23.1, "surface_cell": {"a": 7.73, "b": 7.73, "gamma": 92.3}}}, "ground_state": {"method": "r²SCAN+U", "program": "dft", "energy_above_hull_meV_per_atom": 7, "magnetic_order": "antiferromagnetic"}, "notes_on_the_results": {"notes": ["The slab, or the cell that it's set against, may not have kept the crystal's state of spins and orbitals, since the slab has under a quarter of that cell's gap. So its figures are unreliable, and none is given as a value.", "In the slab's middle, the orbitals that have a U started from the crystal's own filling. Near its faces they went on from a thinner slab's, which had started from that too. The free atoms were slightly shaken. Some or all of the outer Co ions ended in another filling than the crystal's. The outer ions' other fillings weren't searched, and one may lie lower.", "The remaining notes are on the crystal's structure and ground state.", "In its magnetic order, a distortion shifts atoms by up to 0.02 Å, which is averaged out in the structure that is given.", "The ground state's band edges weren't searched for again with spin–orbit coupling, so its gap with that may be too wide.", "The crystal has moments on Ir, which has no U, and in our tests on such compounds the gap in r²SCAN+U was typically a third of HSE06's."], "on_the_method": {"known_error": "None applies, since it gives no value."}}, "run_times": {"this_property": ["The learned potential PET-OMat, first guess at the structure, which DFT may not use (40 atoms): 10 s on 4 vCPUs (AMD EPYC).", "The learned potential PET-OMat, screening and relaxations of candidate slabs, 4 runs: from 1.9 min (at most 96 atoms, 1 face) to 11 min (at most 200 atoms, 9 faces) on 16 vCPUs (AMD EPYC), summing to 19 min.", "r²SCAN+U relaxation in a fixed cell, 13 runs (spin-polarised): from 4.0 min (40 atoms, 63 k-points, 5 steps) to 28 min (80 atoms, 9 k-points, cell with vacuum, 15 steps) on 16 vCPUs (Intel Xeon), summing to 2.5 h.", "r²SCAN+U relaxation in a fixed cell, 2 runs (spin-polarised): 10 min (40 atoms, 441 k-points, 6 steps) and 19 min (120 atoms, 25 k-points, cell with vacuum, 8 steps) on 32 vCPUs (Intel Xeon).", "r²SCAN+U single point, 19 runs (spin-polarised): from 72 s (40 atoms, 63 k-points) to 17 min (120 atoms, 16 k-points, cell with vacuum) on 16 vCPUs (Intel Xeon), summing to 1.9 h.", "r²SCAN+U single point, 2 runs (120 atoms, 49 k-points, spin-polarised, cell with vacuum): 9.0 to 38 min each on 32 vCPUs (Intel Xeon).", "r²SCAN+U single point with band energies, 5 runs (spin-polarised): from 43 s (40 atoms, 16 k-points, bands at 1 k-point) to 25 min (120 atoms, 16 k-points, bands at 20 k-points, cell with vacuum) on 16 vCPUs (Intel Xeon), summing to 62 min.", "HSE06 single point with band energies (40 atoms, 16 k-points, bands at 1 k-point, spin-polarised): 3.4 min on 32 vCPUs (Intel Xeon).", "HSE06 single point, with its SCF unconverged, 4 runs (80 atoms, spin-polarised, cell with vacuum): from 16 min to 43 min (both of those: 9 k-points) on 32 vCPUs (Intel Xeon), summing to 1.8 h.", "HSE06 single point, 2 runs (80 atoms, 4 k-points, spin-polarised, cell with vacuum): 3.8 to 3.9 h each on 32 vCPUs (Intel Xeon).", "HSE06 single point, unfinished, 2 runs (80 atoms, 9 k-points, spin-polarised, cell with vacuum): 6.3 to 8.3 h each on 32 vCPUs (Intel Xeon).", "Together these used 906 vCPU-hours.", "These runs were for 6 cuts of its faces together."]}}